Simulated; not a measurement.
{"formula": "Li6Nb2O7", "space_group": "P-1", "property": "infrared spectrum", "method": {"name": "r²SCAN, from the harmonic vibrations at Γ and the Born charges", "program": "dft", "known_error": "In our tests of r²SCAN on 200 measured infrared and Raman lines of 41 crystals, half of the frequencies were within 1.6% and nine in ten within 7%, soft ones worst, but no intensity was compared with a measurement."}, "notes": ["By symmetry, the optical modes are 21Ag, seen in Raman spectra alone; and 21Au, seen in infrared spectra alone.", "Only a few kinds of bond are examined in naming a mode's motion, so it may also stretch others.", "The lines are at their harmonic, transverse frequencies, and a negative one is imaginary. Stability away from Γ wasn't calculated. Intensities are areas, averaged over directions and for a mole of the formula as it's written. A relative one has the largest as 100, and is null where symmetry forbids the line. Only the main shares of the kinetic energy are given."], "caution": "Some of these results are doubtful; see the notes after them.", "values": {"infrared_active_lines": 21, "strongest_line_cm-1": null, "as_calculated_for_the_unstable_structure": {"strongest_line_cm-1": 496, "its_intensity_km_per_mol": 1735, "total_intensity_km_per_mol": 12205, "highest_polar_longitudinal_frequency_cm-1": 818, "lines": [{"frequency_cm-1": -50, "symmetry": "Au", "relative_intensity": 49, "raman_active": false, "kinetic_energy": "Li 78%, O 20%", "motion": "stretches Li–O"}, {"frequency_cm-1": 126, "symmetry": "Ag", "relative_intensity": null, "raman_active": true, "kinetic_energy": "O 50%, Li 34%, Nb 17%", "motion": "stretches Li–O"}, {"frequency_cm-1": 182, "symmetry": "Au", "relative_intensity": 21, "raman_active": false, "kinetic_energy": "O 63%, Li 28%"}, {"frequency_cm-1": 187, "symmetry": "Ag", "relative_intensity": null, "raman_active": true, "kinetic_energy": "Nb 59%, O 26%, Li 15%"}, {"frequency_cm-1": 208, "symmetry": "Au", "relative_intensity": 4, "raman_active": false, "kinetic_energy": "O 78%, Li 19%"}, {"frequency_cm-1": 253, "symmetry": "Ag", "relative_intensity": null, "raman_active": true, "kinetic_energy": "Nb 70%, Li 16%"}, {"frequency_cm-1": 256, "symmetry": "Au", "relative_intensity": 5, "raman_active": false, "kinetic_energy": "Li 44%, O 31%, Nb 25%"}, {"frequency_cm-1": 258, "symmetry": "Ag", "relative_intensity": null, "raman_active": true, "kinetic_energy": "Li 70%, O 20%", "motion": "stretches Li–O"}, {"frequency_cm-1": 263, "symmetry": "Au", "relative_intensity": 40, "raman_active": false, "kinetic_energy": "O 53%, Li 33%"}, {"frequency_cm-1": 267, "symmetry": "Ag", "relative_intensity": null, "raman_active": true, "kinetic_energy": "O 73%, Li 21%"}, {"frequency_cm-1": 277, "symmetry": "Au", "relative_intensity": 39, "raman_active": false, "kinetic_energy": "O 62%, Li 25%", "motion": "stretches Li–O"}, {"frequency_cm-1": 282, "symmetry": "Ag", "relative_intensity": null, "raman_active": true, "kinetic_energy": "Nb 58%, Li 33%"}, {"frequency_cm-1": 293, "symmetry": "Au", "relative_intensity": 14, "raman_active": false, "kinetic_energy": "Li 60%, O 24%, Nb 16%"}, {"frequency_cm-1": 314, "symmetry": "Ag", "relative_intensity": null, "raman_active": true, "kinetic_energy": "Li 54%, Nb 24%, O 22%"}, {"frequency_cm-1": 315, "symmetry": "Au", "relative_intensity": 6, "raman_active": false, "kinetic_energy": "O 75%, Li 20%"}, {"frequency_cm-1": 333, "symmetry": "Ag", "relative_intensity": null, "raman_active": true, "kinetic_energy": "O 76%, Li 22%"}, {"frequency_cm-1": 351, "symmetry": "Ag", "relative_intensity": null, "raman_active": true, "kinetic_energy": "Li 67%, O 32%"}, {"frequency_cm-1": 361, "symmetry": "Au", "relative_intensity": 14, "raman_active": false, "kinetic_energy": "Li 71%, O 26%", "motion": "stretches Li–O"}, {"frequency_cm-1": 373, "symmetry": "Au", "relative_intensity": 50, "raman_active": false, "kinetic_energy": "O 71%, Li 28%", "motion": "stretches Li–O"}, {"frequency_cm-1": 375, "symmetry": "Ag", "relative_intensity": null, "raman_active": true, "kinetic_energy": "Li 63%, O 26%", "motion": "stretches Li–O"}, {"frequency_cm-1": 403, "symmetry": "Ag", "relative_intensity": null, "raman_active": true, "kinetic_energy": "Li 55%, O 43%"}, {"frequency_cm-1": 411, "symmetry": "Au", "relative_intensity": 2, "raman_active": false, "kinetic_energy": "O 56%, Li 40%"}, {"frequency_cm-1": 416, "symmetry": "Au", "relative_intensity": 6, "raman_active": false, "kinetic_energy": "Li 61%, O 37%"}, {"frequency_cm-1": 437, "symmetry": "Au", "relative_intensity": 19, "raman_active": false, "kinetic_energy": "O 65%, Li 32%", "motion": "stretches Li–O"}, {"frequency_cm-1": 438, "symmetry": "Ag", "relative_intensity": null, "raman_active": true, "kinetic_energy": "Li 77%, O 22%", "motion": "stretches Li–O"}, {"frequency_cm-1": 444, "symmetry": "Ag", "relative_intensity": null, "raman_active": true, "kinetic_energy": "Li 48%, O 47%"}, {"frequency_cm-1": 458, "symmetry": "Ag", "relative_intensity": null, "raman_active": true, "kinetic_energy": "Li 55%, O 38%"}, {"frequency_cm-1": 463, "symmetry": "Au", "relative_intensity": 78, "raman_active": false, "kinetic_energy": "Li 60%, O 35%"}, {"frequency_cm-1": 470, "symmetry": "Ag", "relative_intensity": null, "raman_active": true, "kinetic_energy": "O 49%, Li 48%"}, {"frequency_cm-1": 482, "symmetry": "Au", "relative_intensity": 42, "raman_active": false, "kinetic_energy": "Li 62%, O 36%", "motion": "stretches Li–O"}, {"frequency_cm-1": 483, "symmetry": "Ag", "relative_intensity": null, "raman_active": true, "kinetic_energy": "Li 81%, O 17%", "motion": "stretches Li–O"}, {"frequency_cm-1": 496, "symmetry": "Au", "relative_intensity": 100, "raman_active": false, "kinetic_energy": "Li 51%, O 47%"}, {"frequency_cm-1": 517, "symmetry": "Au", "relative_intensity": 27, "raman_active": false, "kinetic_energy": "Li 54%, O 44%", "motion": "stretches Li–O"}, {"frequency_cm-1": 518, "symmetry": "Ag", "relative_intensity": null, "raman_active": true, "kinetic_energy": "O 68%, Li 30%", "motion": "stretches Li–O"}, {"frequency_cm-1": 529, "symmetry": "Au", "relative_intensity": 61, "raman_active": false, "kinetic_energy": "Li 55%, O 43%", "motion": "stretches Li–O"}, {"frequency_cm-1": 529, "symmetry": "Ag", "relative_intensity": null, "raman_active": true, "kinetic_energy": "Li 61%, O 36%", "motion": "stretches Li–O"}, {"frequency_cm-1": 571, "symmetry": "Au", "relative_intensity": 57, "raman_active": false, "kinetic_energy": "O 60%, Li 30%", "motion": "stretches Nb–O"}, {"frequency_cm-1": 579, "symmetry": "Ag", "relative_intensity": null, "raman_active": true, "kinetic_energy": "O 48%, Li 41%"}, {"frequency_cm-1": 611, "symmetry": "Ag", "relative_intensity": null, "raman_active": true, "kinetic_energy": "O 91%", "motion": "stretches Nb–O"}, {"frequency_cm-1": 621, "symmetry": "Au", "relative_intensity": 23, "raman_active": false, "kinetic_energy": "O 80%", "motion": "stretches Nb–O"}, {"frequency_cm-1": 678, "symmetry": "Au", "relative_intensity": 47, "raman_active": false, "kinetic_energy": "O 95%", "motion": "stretches Nb–O"}, {"frequency_cm-1": 741, "symmetry": "Ag", "relative_intensity": null, "raman_active": true, "kinetic_energy": "O 92%", "motion": "stretches Nb–O"}]}}, "structure": {"cell": {"a": 5.154, "b": 5.253, "c": 5.937, "alpha": 85.35, "beta": 70.21, "gamma": 76.77}, "sites": [["Li", "2i", 0.2507, 0.5789, 0.4518], ["Li", "2i", 0.2565, 0.1155, 0.1548], ["Li", "2i", 0.3135, 0.1348, 0.688], ["Nb", "2i", 0.2732, 0.6286, 0.9397], ["O", "1a", 0, 0, 0], ["O", "2i", 0.0015, 0.4837, 0.2298], ["O", "2i", 0.4698, 0.7561, 0.1458], ["O", "2i", 0.4877, 0.7522, 0.6389]], "relaxed_in": "r²SCAN", "starting_structure": "a calculated one from the Open Quantum Materials Database"}, "ground_state": {"method": "r²SCAN", "program": "dft", "energy_above_hull_meV_per_atom": 66, "magnetic_order": "none"}, "notes_on_the_results": {"notes": ["No line or strength counts as a value, since the structure is unstable.", "The Born charges, as means over directions and each element's atoms, are 1.08 for Li, 4.22 for Nb and −2.13 for O. A line's dipole needn't follow from the mean Born charges, since their principal values run from 0.62 to 1.57 for Li, from 2.86 to 5.35 for Nb and from −5.90 to −0.70 for O.", "An imaginary frequency means that in r²SCAN the crystal would distort along that vibration. Moving the atoms along the vibration at 50i cm⁻¹ would lower the space group to P1.", "The remaining notes are on the crystal's structure and ground state.", "In r²SCAN, a gap as narrow as this crystal's is often half the real one, or less."]}, "run_times": {"this_property": ["r²SCAN DFPT Γ-point phonons, permittivity and Born charges with their ground state (15 atoms, 280 k-points, further k-points of its own for the field's response): 3.1 min on 16 vCPUs (AMD EPYC)."]}}